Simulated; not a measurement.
{"formula": "WBe22", "space_group": "Fd-3m", "property": "orbital make-up of the electronic states", "method": {"name": "r²SCAN, with Löwdin's projections of the states", "program": "our DFT code", "known_error": "In our tests on 61 crystals, our DFT code and VASP agreed within 0.05 eV on a centre and 1 point on a share nine times in ten, but another choice of orbitals often changes a share by 10 to 60% of itself, and typically moves a centre by 0.1 eV, or by 0.3 for an early metal's d and 0.7 for a metal's p."}, "notes": ["Our DFT code projects the states on free atoms' orbitals, made orthogonal by Löwdin's method, and our own script averages over energy, so counts and shares are approximate.", "A shell's centre is the mean energy of the middle 80% of its filled states, over all its element's atoms, and its marks are the means around their 10% and 90% points. Its count includes its share of the bonds, so a formally empty shell has one too.", "Energies are from the Fermi level, and states are counted down to −17 eV. A shell may have gaps between its marks, so its centre is a mean and needn't be a level. Weight in a distant band can pull a mark far out, and the centre too.", "Densities of states are of both spins, and are converged to about 5%, except beside narrow peaks and in dips. Those at the Fermi level are averaged over about 0.1 eV, so beside a steep edge they take in its tail.", "These states are calculated without spin–orbit coupling, which would split W 5d."], "caution": "Some of these results are doubtful; see the notes after them.", "structure": {"origin_choice": 2, "cell": {"a": 11.554}, "sites": [["W", "8a", 0.125, 0.125, 0.125], ["Be", "16c", 0, 0, 0], ["Be", "16d", 0.5, 0.5, 0.5], ["Be", "48f", 0.4904, 0.125, 0.125], ["Be", "96g", 0.0598, 0.0598, 0.3238]], "relaxed_in": "r²SCAN", "starting_structure": "a calculated one from the Materials Project"}, "values": {"filled_shells": {"W 5d": {"electrons_per_atom": 5.1, "centre_eV": -2.67, "lower_mark_eV": -5.3, "upper_mark_eV": -1.0}}, "states_at_the_fermi_level_per_eV_per_atom": 0.16, "mean_states_per_eV_per_atom_in_ranges_from_the_fermi_level": {"−1.5 to 0 eV": 0.12, "−0.3 to 0 eV": 0.12, "0 to 0.3 eV": 0.18, "0 to 1.5 eV": 0.15}, "shares_at_the_fermi_level_percent": {"W 5d": 15, "the rest": 85}, "states_at_the_fermi_level_per_eV_per_atom_of_its_element": {"W 5d": 0.54}}, "ground_state": {"method": "r²SCAN", "program": "our DFT code", "energy_above_hull_meV_per_atom": 19, "magnetic_order": "none"}, "notes_on_the_results": {"notes": ["Within 1.5 eV of the Fermi level the density of states, per eV and atom and averaged over about 0.1 eV, is highest (0.21) at the lower end of that range. Within 1.5 eV of the Fermi level it is lowest (0.041) at −0.75 eV.", "The rest of the states lies in shells that aren't named, such as most elements' outer s, or in no orbital, as between the atoms. At the Fermi level it is so large that the named shells are a poor description. Most metals' empty p shells aren't projected on, so their neighbours' counts and shares take in part of that weight."]}, "run_times": {"this_property": ["Our DFT code, r²SCAN single point with density of states (46 atoms, 6×6×6 k-mesh, 10×10×10 k-mesh for the density of states): 17 s on 16 vCPUs (AMD EPYC)."]}}